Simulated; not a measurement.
{"formula": "Sc4CoRh3", "space_group": "Pmmm", "property": "orbital make-up of the electronic states", "method": {"name": "r²SCAN, with Löwdin's projections of the states", "program": "our DFT code", "known_error": "In our tests on 61 crystals, our DFT code and VASP agreed within 0.05 eV on a centre and 1 point on a share nine times in ten, but another choice of orbitals often changes a share by 10 to 60% of itself, and typically moves a centre by 0.1 eV, or by 0.3 for an early metal's d and 0.7 for a metal's p."}, "notes": ["Our DFT code projects the states on free atoms' orbitals, made orthogonal by Löwdin's method, and our own script averages over energy, so counts and shares are approximate.", "A shell's centre is the mean energy of the middle 80% of its filled states, over all its element's atoms, and its marks are the means around their 10% and 90% points. Its count includes its share of the bonds, so a formally empty shell has one too.", "Energies are from the Fermi level, and states are counted down to −12 eV, or −17 for Sc 3d. A shell may have gaps between its marks, so its centre is a mean and needn't be a level. Weight in a distant band can pull a mark far out, and the centre too.", "Densities of states are of both spins, and are converged to about 5%, except beside narrow peaks and in dips. Those at the Fermi level are averaged over about 0.1 eV, so beside a steep edge they take in its tail.", "The rest of the states lies in shells that aren't named, such as most elements' outer s, or in no orbital, as between the atoms. Most metals' empty p shells aren't projected on, so their neighbours' counts and shares take in part of that weight.", "The d shell of Sc is wide enough to take in part of the neighbours' states, so its weight in the filled states and at the Fermi level can be too high.", "The remaining notes are on the crystal's structure and ground state.", "r²SCAN puts the magnetic metals Cr, Fe and Co too low in energy beside many of their compounds, so one that has been made can seem unstable, most of all where that element is among its competing phases.", "r²SCAN can give a metal moments that are too large, or that the real one lacks, and can choose the wrong order."], "values": {"filled_shells": {"Sc 3d": {"electrons_per_atom": 1.8, "centre_eV": -2.38, "lower_mark_eV": -4.0, "upper_mark_eV": -0.6}, "Co 3d": {"electrons_per_atom": 7.9, "centre_eV": -1.91, "lower_mark_eV": -3.2, "upper_mark_eV": -1.0}, "Rh 4d": {"electrons_per_atom": 8.4, "centre_eV": -2.83, "lower_mark_eV": -4.0, "upper_mark_eV": -1.7}}, "states_at_the_fermi_level_per_eV_per_atom": 0.29, "mean_states_per_eV_per_atom_in_ranges_from_the_fermi_level": {"−1.5 to 0 eV": 0.65, "−0.3 to 0 eV": 0.27, "0 to 0.3 eV": 0.31, "0 to 1.5 eV": 0.66}, "shares_at_the_fermi_level_percent": {"Sc 3d": 36, "Rh 4d": 28, "Co 3d": 7, "the rest": 29}, "states_at_the_fermi_level_per_eV_per_atom_of_its_element": {"Sc 3d": 0.21, "Co 3d": 0.17, "Rh 4d": 0.21}}, "structure": {"cell": {"a": 3.183, "b": 4.527, "c": 9.071}, "sites": [["Sc", "1a", 0, 0, 0], ["Sc", "1c", 0, 0, 0.5], ["Sc", "2r", 0, 0.5, 0.246], ["Co", "1f", 0.5, 0.5, 0], ["Rh", "1h", 0.5, 0.5, 0.5], ["Rh", "2s", 0.5, 0, 0.2499]], "relaxed_in": "r²SCAN", "starting_structure": "a calculated one from the Alexandria database"}, "ground_state": {"method": "r²SCAN", "program": "our DFT code", "energy_above_hull_meV_per_atom": 3, "magnetic_order": "antiferromagnetic"}, "notes_on_the_results": {"notes": ["Within 1.5 eV of the Fermi level the density of states, per eV and atom and averaged over about 0.1 eV, is highest (1.14) at the upper end of that range. Within 1.5 eV of the Fermi level it is lowest (0.26) at −0.15 eV."]}, "run_times": {"this_property": ["Our DFT code, r²SCAN single point with density of states (16 atoms, 176 k-points, 1,344-point k-mesh for the density of states, spin-polarised): 78 s on 16 vCPUs (AMD EPYC)."]}}